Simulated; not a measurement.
{"formula": "C7H14BiNO2S2", "space_group": "P2_1", "property": "orbital make-up of the electronic states", "method": {"name": "r²SCAN+rVV10, with Löwdin's projections of the states", "program": "our DFT code", "known_error": "In our tests on 61 crystals, our DFT code and VASP agreed within 0.05 eV on a centre and 1 point on a share nine times in ten, but another choice of orbitals often changes a share by 10 to 60% of itself, and typically moves a centre by 0.1 eV, or by 0.3 for an early metal's d and 0.7 for a metal's p."}, "notes": ["Our DFT code projects the states on free atoms' orbitals, made orthogonal by Löwdin's method, and our own script averages over energy, so counts and shares are approximate.", "A shell's centre is the mean energy of the middle 80% of its filled states, over all its element's atoms, and its marks are the means around their 10% and 90% points. Its count includes its share of the bonds, so a formally empty shell has one too.", "What a shell has below the lowest energy that is counted, as in the 2s bands of N, O and F, is left out, so its count can be short.", "Energies are from the valence-band top, and states are counted down to −12 eV, or −17 for Bi 6s. A shell may have gaps between its marks, so its centre is a mean and needn't be a level. Weight in a distant band can pull a mark far out, and the centre too.", "The shares of the highest filled and the lowest empty state are means over any states that are degenerate with them. Those within 0.3 eV can differ, since a flatter band nearby can outweigh that state.", "The rest of the states lies in shells that aren't named, such as most elements' outer s, or in no orbital, as between the atoms.", "These states are calculated without spin–orbit coupling, which would split Bi 6p.", "The remaining notes are on the crystal's structure and ground state.", "Without spin–orbit coupling, the gap in r²SCAN+rVV10 of a compound of Pb, Bi or Po can be far wider than the real one, as it is in PbTe and Bi₂Te₃.", "With spin–orbit coupling a gap in r²SCAN+rVV10 is usually too narrow, so it needn't be nearer the real one than the gap without."], "structure": {"cell": {"a": 8.736, "b": 7.264, "c": 9.14, "beta": 110.17}, "sites": [["N", "2a", 0.1031, 0.0028, 0.255], ["H", "2a", 0.0063, 1.0381, 0.0097], ["H", "2a", 0.0125, 0.9205, 0.6458], ["H", "2a", 0.0383, 0.5892, 0.6154], ["H", "2a", 0.0289, 0.789, 0.37], ["H", "2a", 0.0906, 0.3127, 0.8307], ["H", "2a", 0.1077, 0.3892, 0.2356], ["H", "2a", 0.1104, 0.7171, 0.2252], ["H", "2a", 0.1168, 0.6521, 0.8142], ["H", "2a", 0.1819, 0.1725, 0.1065], ["H", "2a", 0.202, 0.931, 0.0837], ["H", "2a", 0.3815, 0.8055, 0.9694], ["H", "2a", 0.3668, 0.0868, 0.8012], ["H", "2a", 0.4175, 0.2659, 0.0272], ["H", "2a", 0.4596, 0.4651, 0.9379], ["Bi", "2a", 0.3987, 0.0384, 0.4374], ["C", "2a", 0.0044, 0.6412, 0.7122], ["C", "2a", 0.0338, 0.8182, 0.2546], ["C", "2a", 0.0748, 0.3283, 0.3298], ["C", "2a", 0.1243, 0.0384, 0.1042], ["C", "2a", 0.3935, 0.5649, 0.2047], ["C", "2a", 0.4543, 0.9753, 0.8107], ["C", "2a", 0.491, 0.8719, 0.9631], ["O", "2a", 0.2636, 0.5595, 0.0946], ["O", "2a", 0.4111, 0.6494, 0.3344], ["S", "2a", 0.2548, 0.3185, 0.507], ["S", "2a", 0.3558, 0.8205, 0.646]], "relaxed_in": "r²SCAN+rVV10", "starting_structure": "a measured one from the Crystallography Open Database"}, "values": {"filled_shells": {"N 2p": {"electrons_per_atom": 3.2, "centre_eV": -4.64, "lower_mark_eV": -8.2, "upper_mark_eV": -1.0}, "H 1s": {"electrons_per_atom": 0.7, "centre_eV": -5.39, "lower_mark_eV": -9.7, "upper_mark_eV": -2.8}, "Bi 6s": {"electrons_per_atom": 1.9, "centre_eV": -9.4, "lower_mark_eV": -12.6, "upper_mark_eV": -3.1}, "Bi 6p": {"electrons_per_atom": 1.9, "centre_eV": -3.0, "lower_mark_eV": -7.7, "upper_mark_eV": -1.1}, "C 2p": {"electrons_per_atom": 2.9, "centre_eV": -5.38, "lower_mark_eV": -8.6, "upper_mark_eV": -3.1}, "O 2p": {"electrons_per_atom": 4.7, "centre_eV": -3.64, "lower_mark_eV": -7.6, "upper_mark_eV": -1.1}, "S 3p": {"electrons_per_atom": 4.3, "centre_eV": -1.81, "lower_mark_eV": -5.4, "upper_mark_eV": -0.2}}, "shares_within_0.3_eV_of_the_valence_band_top_percent": {"S 3p": 72, "O 2p": 6, "N 2p": 5, "H 1s": 4, "C 2p": 4, "Bi 6s": 4, "Bi 6p": 2, "the rest": 3}, "shares_within_0.3_eV_of_the_conduction_band_bottom_percent": {"Bi 6p": 43, "S 3p": 17, "C 2p": 12, "O 2p": 8, "H 1s": 3, "Bi 6s": 1, "N 2p": 1, "the rest": 14}, "shares_of_the_highest_filled_state_percent": {"S 3p": 70, "N 2p": 6, "Bi 6s": 5, "O 2p": 5, "H 1s": 4, "C 2p": 4, "Bi 6p": 3, "the rest": 3}, "shares_of_the_lowest_empty_state_percent": {"Bi 6p": 43, "S 3p": 16, "C 2p": 11, "O 2p": 7, "H 1s": 3, "N 2p": 2, "Bi 6s": 1, "the rest": 16}}, "ground_state": {"method": "r²SCAN+rVV10", "program": "our DFT code", "energy_above_hull_meV_per_atom": 139, "magnetic_order": "none"}, "notes_on_the_results": {"notes": ["The remaining notes are on the crystal's structure and ground state.", "Its volume ends 6% smaller than in the measured structure from which it began. The calculation leaves out thermal and zero-point expansion."]}, "run_times": {"this_property": ["Our DFT code, r²SCAN+rVV10 single point with density of states (54 atoms, 36 k-points, 392-point k-mesh for the density of states): 3.0 min on 16 vCPUs (AMD EPYC)."]}}